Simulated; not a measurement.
{"formula": "Tl3La2HoSe6", "space_group": "C2/m", "property": "refractive index and optical absorption", "method": {"name": "r²SCAN+rVV10 by independent particles, moved to HSE06's gap, without excitons, local fields, phonons or spin–orbit coupling", "program": "our DFT code", "known_error": "We have no test with 4f electrons held in the core, and in our tests on 54 other crystals with direct gaps over 1.2 eV, it missed the refractive index measured below the gap by 3% on average."}, "notes": ["If p, d or f levels of Tl form a band edge, spin–orbit coupling mixes them, which can brighten a weak or forbidden transition, though not one that parity forbids, and can shrink the spread between polarisations. The 4f electrons of Ho are held in the core, so every transition from or to them is missing, and the real crystal can absorb light below these onsets. r²SCAN+rVV10 misplaces the f levels of La, so the transitions from or to them are unreliable.", "Spin–orbit coupling, which is left out, narrows the band gap by an estimated 0.06 eV, but hardly changes the least direct one.", "The onsets share the error of HSE06's gap. In our tests on six semiconductors with 4f electrons in the core, HSE06's gap was narrower than the measured one, mostly an edge of absorption, by 0.35 eV on average and by up to 0.6.", "Coordinates of k are in the reciprocal axes of the conventional cell.", "The remaining notes are on the crystal's structure and ground state.", "Ho is calculated as trivalent, with its 4f electrons held in the core, so their moment and levels are left out. Its PAW file is pslibrary's, regenerated with an added f projector that was set by agreement with VASP.", "The gap in r²SCAN+rVV10 is typically 20 to 30% too narrow, by our tests.", "The ground state's values with spin–orbit coupling are our DFT code's without it, plus the changes that VASP finds in r²SCAN, since our DFT code can't add it with our PAW files that hold 4f electrons in the core."], "values": {"refractive_index_at_long_wavelengths": 2.68, "electronic_permittivity": 7.21, "refractive_index_at_589_nm": 2.93, "refractive_index_at_589_nm_by_polarisation": {"along b": 2.91, "along a": 2.91, "perpendicular to the ab plane": 2.96}, "birefringence_at_long_wavelengths": 0.039, "birefringence_at_589_nm": 0.051, "abbe_number": null, "onset_of_direct_absorption_at_1_per_μm_eV": 2.86, "onset_above_band_gap_eV": 1.0, "onset_of_direct_absorption_at_10_per_μm_eV": 3.48, "direct_absorption_at_589_nm_per_μm": 0, "efficiency_of_an_ideal_solar_cell_0.5_μm_thick_by_direct_absorption_percent": 4.3}, "structure": {"cell": {"a": 7.443, "b": 12.878, "c": 8.025, "beta": 107.97}, "sites": [["Tl", "2a", 0, 0, 0], ["Tl", "4g", 0, 0.3313, 0], ["La", "4h", 0, 0.1665, 0.5], ["Ho", "2d", 0, 0.5, 0.5], ["Se", "4i", 0.2522, 0, 0.7141], ["Se", "8j", 0.2296, 0.3405, 0.71]], "relaxed_in": "r²SCAN+rVV10", "starting_structure": "a calculated one from the Alexandria database"}, "ground_state": {"method": "r²SCAN+rVV10", "program": "our DFT code", "energy_above_hull_meV_per_atom": 6, "magnetic_order_without_4f_moments": "none"}, "notes_on_the_results": {"notes": ["Every transition is moved up by 0.32 eV, which makes the least direct gap 2.30 eV, as in HSE06. The band gap in HSE06 is 1.86 eV, and without phonons nothing is absorbed between the two.", "The transition across r²SCAN+rVV10's least direct gap, at the zone-boundary point k = (0, 0, 0.5), is weak: its Kane energy 2|p|²/m is 0.22 eV, as a mean over polarisations. The first transition at that point whose mean Kane energy is 1 eV or more lies 1.09 eV higher.", "Direct absorption that is under 1 per μm, but can still matter in a thick piece, begins at the least direct gap of 2.30 eV.", "Some polarisation reaches 1 per μm at 2.83 eV, and at 3.00 eV all of them do, a spread of 0.17 eV. The first polarisation lies nearly perpendicular to the ab plane and the last along b, 90° apart.", "Up to 9 eV, the mean ε₂, smoothed by 0.1 eV, has a peak of 14 at 4.6 eV.", "The mean index rises by 0.2280 from 656 to 486 nm, for an Abbe number of 8.5, which doesn't count, since the crystal absorbs at or near those wavelengths.", "Sunlight (AM1.5G) offers 17.9 mA/cm² above the band gap of 1.86 eV, of which a film 500 nm thick on a mirror, with no reflection at its front, absorbs 3.1 by direct transitions. With only the radiative loss of a perfect absorber with that gap, a film's efficiency would be 4.3%. With so indirect a gap a real film also absorbs with a phonon's help, as silicon does, and could be far more efficient."]}, "run_times": {"this_property": ["Our DFT code, HSE06 single point with band energies (12 atoms, 3×3×3 k-mesh, bands at 10 k-points): 4.2 min on 16 vCPUs (Intel Xeon).", "Our DFT code, r²SCAN+rVV10 single point with independent-particle optics (12 atoms, 48 k-points, 178 bands, k·p interpolation between the k-points): 4.7 min on 4 vCPUs (Intel Xeon).", "Our DFT code, r²SCAN+rVV10 single point with independent-particle optics (12 atoms, 48 k-points, 1 k-point for the optics, 53 empty bands): 82 s on 4 vCPUs (Intel Xeon).", "Together these used 91 vCPU-minutes."]}}